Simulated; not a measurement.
{"formula": "La2Pt4InSb3", "space_group": "P-4m2", "property": "Mössbauer parameters", "of": {"nucleus": "121Sb"}, "method": {"name": "r²SCAN", "program": "dft", "known_error": "In our tests its isomer shifts missed 16 measured ones by 0.5 mm/s on average, and its quadrupole couplings missed 83 measured ones of various elements, three of them Sb's, by 10% in the median."}, "notes": ["The parameters are for atoms at rest. Velocities are for the γ ray of 37.13 keV. The coupling is eQVzz, for the ground level's tabulated quadrupole moment Q of −543 mb (Stone, IAEA, INDC(NDS)-0833, 2021). A site's number counts its element's sites in the structure's order.", "The isomer shift is against InSb, from the density at the nucleus by a straight line that is fitted to the measured shifts of 16 sites. In our tests that line put InSb itself at +0.47 mm/s, and not at zero. How well it ranks similar crystals hasn't been tested.", "Spin–orbit coupling is left out, which can move the gradients at and beside Pt, In and Sb. In our tests it moved some heavy elements' by next to nothing, and Bi's in Bi₂Se₃ by over half."], "values": {"sites": {"Sb1": {"isomer_shift_mm_per_s": 1.24, "quadrupole_coupling_mm_per_s": 4.32, "Vzz_1e21_V_per_m2": -9.85, "asymmetry": 0, "Vzz_axis": "along c"}, "Sb2": {"isomer_shift_mm_per_s": 2.06, "quadrupole_coupling_mm_per_s": 1.27, "Vzz_1e21_V_per_m2": -2.9, "asymmetry": 0.72, "Vzz_axis": "at right angles to c"}}, "mean_isomer_shift_mm_per_s": 1.79}, "structure": {"cell": {"a": 4.584, "c": 10.816}, "sites": [["La", "2g", 0, 0.5, 0.2359], ["Pt", "1a", 0, 0, 0], ["Pt", "1b", 0.5, 0.5, 0], ["Pt", "2g", 0, 0.5, 0.6311], ["In", "1c", 0.5, 0.5, 0.5], ["Sb", "1d", 0, 0, 0.5], ["Sb", "2g", 0, 0.5, 0.8708]], "relaxed_in": "r²SCAN", "starting_structure": "a calculated one from the Alexandria database"}, "ground_state": {"method": "r²SCAN", "program": "dft", "energy_above_hull_meV_per_atom": 35, "magnetic_order": "none"}, "notes_on_the_results": {"notes": ["By Löwdin's projections, Sb1's valence shell holds 1.53 s and 3.38 p electrons, of which the p orbital along the axis of Vzz holds 1.22 electrons, and the two across it 1.08 each on average; Sb2's valence shell holds 1.54 s and 3.50 p electrons, of which the p orbital along the axis of Vzz holds 1.19 electrons, and the two across it 1.15 each on average. These counts move charge from anions to cations, so they compare only between sites with like neighbours, and to about 0.03 electron. In our tests an imbalance of under 0.2 electron followed the gradient poorly. In a few test crystals an s electron was worth about −19 mm/s of shift, and a p electron +1."]}, "run_times": {"this_property": ["r²SCAN single point with electric field gradients (10 atoms, 1,690 k-points): 29 s on 16 vCPUs (AMD EPYC).", "r²SCAN single point with electric field gradients (10 atoms, 784 k-points): 67 s on 4 vCPUs (AMD EPYC).", "r²SCAN single point (10 atoms, 384 k-points): 47 s on 4 vCPUs (AMD EPYC).", "Together these used 15 vCPU-minutes."]}}